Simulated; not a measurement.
{"material": "amorphous Ca₀.₉Al₀.₁O₁.₀₅ on GaN", "family": "amorphous insulators on GaN and silicon carbide", "design": {"channel": "GaN", "host": "Ca", "guest": "Al", "share": 0.1, "nitrogen": 0}, "what": "one cell of amorphous Ca₀.₉Al₀.₁O₁.₀₅", "formula": "Al6Ca49O58", "method": "Quenched from the melt with the learned potential PET-MAD, which also gave the vibrations, and relaxed with its cell in r²SCAN (our DFT code). The gap with vibrations is from one snapshot, so its difference from the gap at rest is noisy. A gap is at Γ. It passes over one filled level for every 20 anions, and up to as many empty ones that are spread over fewer than ten atoms. Our DFT code is version 0.2.0, and VASP is version 6.6.1, in our patched build r10. PET-MAD gives forces in two ways, as the gradient of its energy and by a quicker direct prediction, which needn't agree with it. This cell was quenched with the gradient, and the glasses in the method's own check against measurements with the direct forces. The optical permittivity is from r²SCAN in VASP.", "check_against_measurements": {"summary": "Barriers for holes were compared with 18 photoemission values from three groups, mostly of simple oxides on GaN. A change of insulator within one group's values was 0.63 eV off, against 1.03 eV for predicting no change, but among the metal oxides alone it was hardly better than predicting no change. Barriers for electrons failed the same check (1.6 eV off, no better than no change), and oxynitrides, the interface's own dipole and the other properties are unchecked.", "properties": {"barrier for holes": {"bar": "missed, with an error in a change of 0.63 eV, where 0.5 was allowed and predicting no change gives 1.03", "least_change_taken_as_resolved": "0.65 eV"}}, "failed": {"barrier for electrons": "an error in a change of 1.63 eV, against a bar of 0.50 and 1.60 for predicting no change"}}, "known_limit": "Against 12 measured cases on GaN and SiC, ten of this method's conduction edges were within about 0.8 eV, as often high as low. MgO's was about 3 eV too low, and that of an oxide of Al and Ti 1.5 eV too high. So a change in the barrier for electrons between insulators was no better than predicting none.", "caveats": ["By our own rule, a cell is partly crystallised if its cations' strongest Bragg peak is over half a perfect crystal's. Glassy ones have 0.15 to 0.4 of it, and some lie between.", "The hybrid's gaps of these glasses can miss those of real films by about 2 eV either way. Silica's is 9.9 eV against a measured 8.9 (Afanas'ev and Stesmans, 2000), and MgO's barriers on GaN are 2.3 eV for holes and 0.1 for electrons, against a measured 1.2 and 2.8 (Supardan and colleagues, 2019)."], "quench_ps": 14.1, "partly_crystallised": false, "density_g_cm3": 2.866, "optical_permittivity_zz": 3.164, "gap_ev": {"r2scan": 3.224, "hse06": 4.166, "dielectric_dependent_pbe0": 5.46, "dielectric_dependent_pbe0_with_vibrations": 5.25}, "cations": {"Al": {"anions_around": 4.0, "median_bond_angstrom": 1.764}, "Ca": {"anions_around": 5.306, "median_bond_angstrom": 2.341}}, "largest_force_left_ev_angstrom": 0.027, "structure_from_learned_potential": {"lattice_angstrom": [[12.139, 0.0, 0.0], [0.0, 12.139, 0.0], [0.0, 0.0, 12.139]], "sites_fractional": [["O", 0.4074, 0.6375, 0.4731], ["O", 0.6228, 0.5, 0.4446], ["Ca", 0.5861, 0.9161, 0.6224], ["O", 0.5093, 0.2375, 0.3399], ["Ca", 0.4344, 0.6057, 0.9357], ["Ca", 0.8207, 0.1204, 0.0992], ["Ca", 0.4279, 0.8114, 0.8102], ["Ca", 0.5679, 0.6365, 0.5811], ["O", 0.1567, 0.6096, 0.5183], ["Ca", 0.4955, 0.4191, 0.7626], ["O", 0.9703, 0.4545, 0.2924], ["Ca", 0.8049, 0.787, 0.4944], ["Ca", 0.6406, 0.6531, 0.3278], ["O", 0.7925, 0.7679, 0.9485], ["O", 0.8827, 0.2136, 0.2506], ["Ca", 0.2965, 0.6841, 0.6166], ["Al", 0.2332, 0.547, 0.8174], ["O", 0.126, 0.684, 0.2706], ["O", 0.6247, 0.6091, 0.9966], ["Ca", 0.6285, 0.9081, 0.982], ["O", 0.255, 0.1254, 0.6858], ["Ca", 0.8119, 0.4717, 0.4045], ["Ca", 0.763, 0.3777, 0.8522], ["Ca", 0.623, 0.162, 0.8642], ["O", 0.6217, 0.7955, 0.4494], ["O", 0.5942, 0.351, 0.9117], ["Ca", 0.1053, 0.7809, 0.4548], ["Ca", 0.216, 0.2954, 0.7903], ["O", 0.4568, 0.3272, 0.1333], ["O", 0.4869, 0.3604, 0.5783], ["O", 0.7804, 0.9561, 0.6115], ["O", 0.2581, 0.4691, 0.6942], ["O", 0.7748, 0.2183, 0.7423], ["Ca", 0.9214, 0.9042, 0.9823], ["O", 0.1152, 0.8624, 0.6382], ["O", 0.2774, 0.9275, 0.8226], ["O", 0.2927, 0.6795, 0.8142], ["O", 0.2596, 0.8758, 0.4383], ["O", 0.7235, 0.2922, 0.5004], ["Ca", 0.3639, 0.3105, 0.983], ["Ca", 0.1357, 0.5142, 0.3627], ["Ca", 0.7897, 0.9145, 0.7864], ["Ca", 0.2758, 0.9484, 0.6147], ["Ca", 0.6141, 0.9306, 0.3049], ["O", 0.675, 0.4549, 0.6668], ["O", 0.8174, 0.6496, 0.3656], ["Ca", 0.8649, 0.3827, 0.1468], ["O", 0.853, 0.2775, 0.9899], ["Ca", 0.9086, 0.1634, 0.8499], ["O", 0.9757, 0.9958, 0.1324], ["Ca", 0.5227, 0.1565, 0.157], ["Ca", 0.344, 0.6381, 0.2927], ["Ca", 0.9525, 0.6215, 0.9239], ["O", 0.672, 0.7588, 0.1531], ["O", 0.4016, 0.2609, 0.8057], ["O", 0.1634, 0.3527, 0.466], ["O", 0.969, 0.9842, 0.8164], ["Ca", 0.6753, 0.6721, 0.8195], ["Al", 0.6246, 0.3921, 0.5436], ["O", 0.5074, 0.6123, 0.764], ["Ca", 0.1088, 0.8258, 0.1464], ["Ca", 0.5094, 0.4182, 0.295], ["O", 0.421, 0.8311, 0.624], ["Ca", 0.4227, 0.1912, 0.631], ["O", 0.092, 0.5762, 0.8096], ["O", 0.4669, 0.7773, 0.0151], ["O", 0.2263, 0.9576, 0.152], ["Ca", 0.9515, 0.042, 0.3196], ["O", 0.337, 0.1367, 0.4577], ["O", 0.5028, 0.5834, 0.1886], ["O", 0.7637, 0.0312, 0.9373], ["Ca", 0.9426, 0.6337, 0.2403], ["Ca", 0.8929, 0.2802, 0.6082], ["O", 0.979, 0.1471, 0.488], ["O", 0.6994, 0.3913, 0.2303], ["Al", 0.7423, 0.6758, 0.0514], ["O", 0.3195, 0.4607, 0.3291], ["O", 0.0484, 0.7735, 0.9829], ["O", 0.6816, 0.0732, 0.2121], ["Ca", 0.4332, 0.8219, 0.4345], ["Ca", 0.3774, 0.0805, 0.8554], ["Al", 0.4672, 0.1117, 0.3941], ["Ca", 0.6924, 0.1259, 0.5969], ["Al", 0.7978, 0.5394, 0.6657], ["Ca", 0.2537, 0.0157, 0.3261], ["Ca", 0.1474, 0.1955, 0.5557], ["O", 0.8295, 0.5442, 0.807], ["O", 0.549, 0.0847, 0.7122], ["O", 0.9548, 0.8902, 0.4247], ["Ca", 0.0744, 0.4991, 0.6362], ["Ca", 0.3289, 0.459, 0.5186], ["O", 0.3044, 0.4698, 0.9173], ["O", 0.2155, 0.1731, 0.9424], ["Ca", 0.7082, 0.2275, 0.3229], ["O", 0.7502, 0.6732, 0.6359], ["O", 0.0438, 0.2416, 0.7205], ["Ca", 0.1319, 0.1053, 0.1018], ["Ca", 0.1415, 0.7921, 0.8189], ["Al", 0.5306, 0.7155, 0.1321], ["Ca", 0.1395, 0.0541, 0.8106], ["O", 0.5678, 0.0413, 0.4681], ["O", 0.8946, 0.4696, 0.5817], ["Ca", 0.601, 0.4363, 0.0754], ["Ca", 0.0214, 0.2795, 0.3488], ["O", 0.4678, 0.7931, 0.2437], ["O", 0.4388, 0.0286, 0.2754], ["Ca", 0.9677, 0.9785, 0.5908], ["Ca", 0.3957, 0.9246, 0.1145], ["Ca", 0.2954, 0.2788, 0.3264], ["O", 0.8495, 0.584, 0.0861], ["O", 0.1524, 0.1704, 0.2737], ["O", 0.4962, 0.0509, 0.9991], ["O", 0.6139, 0.8527, 0.8043]]}, "structure_after_r2scan": {"lattice_angstrom": [[12.068, 0.262, 0.111], [0.262, 12.052, 0.025], [0.111, 0.025, 12.172]], "sites_fractional": [["O", 0.4044, 0.6324, 0.4673], ["O", 0.6295, 0.5053, 0.4492], ["Ca", 0.5824, 0.9176, 0.6256], ["O", 0.5236, 0.2459, 0.3378], ["Ca", 0.4517, 0.598, 0.9522], ["Ca", 0.8231, 0.1189, 0.1], ["Ca", 0.4204, 0.7992, 0.8111], ["Ca", 0.5617, 0.6422, 0.5862], ["O", 0.1488, 0.6155, 0.5202], ["Ca", 0.4715, 0.4241, 0.7602], ["O", 0.9733, 0.4546, 0.2882], ["Ca", 0.8058, 0.786, 0.4958], ["Ca", 0.6469, 0.6571, 0.3298], ["O", 0.7853, 0.7644, 0.9471], ["O", 0.8897, 0.2157, 0.2451], ["Ca", 0.2874, 0.6764, 0.6199], ["Al", 0.2415, 0.5422, 0.8209], ["O", 0.1327, 0.6863, 0.2706], ["O", 0.6456, 0.5801, 0.9835], ["Ca", 0.6267, 0.9019, 0.9763], ["O", 0.2569, 0.1188, 0.6782], ["Ca", 0.8209, 0.4749, 0.4059], ["Ca", 0.7436, 0.3872, 0.8538], ["Ca", 0.6212, 0.1592, 0.866], ["O", 0.6208, 0.7986, 0.452], ["O", 0.5716, 0.3436, 0.9161], ["Ca", 0.1089, 0.7868, 0.4506], ["Ca", 0.1933, 0.3058, 0.8029], ["O", 0.4494, 0.3247, 0.1405], ["O", 0.4946, 0.3602, 0.5779], ["O", 0.7794, 0.9598, 0.6136], ["O", 0.282, 0.4877, 0.6881], ["O", 0.7681, 0.2207, 0.7436], ["Ca", 0.9148, 0.8933, 0.9887], ["O", 0.1136, 0.8598, 0.6363], ["O", 0.2744, 0.9303, 0.8225], ["O", 0.265, 0.6837, 0.8129], ["O", 0.2582, 0.8911, 0.4387], ["O", 0.7322, 0.2936, 0.5031], ["Ca", 0.3812, 0.3062, 0.9749], ["Ca", 0.1291, 0.5135, 0.3708], ["Ca", 0.7919, 0.9077, 0.7856], ["Ca", 0.2744, 0.9419, 0.6196], ["Ca", 0.6097, 0.9377, 0.3178], ["O", 0.6764, 0.4609, 0.6712], ["O", 0.8228, 0.6529, 0.3626], ["Ca", 0.8665, 0.3843, 0.1441], ["O", 0.8314, 0.2773, 0.9909], ["Ca", 0.896, 0.1578, 0.8528], ["O", 0.976, 0.9899, 0.1326], ["Ca", 0.5394, 0.1585, 0.1563], ["Ca", 0.3328, 0.637, 0.2894], ["Ca", 0.9677, 0.5984, 0.9217], ["O", 0.6721, 0.7397, 0.1499], ["O", 0.383, 0.2642, 0.7958], ["O", 0.139, 0.3682, 0.4947], ["O", 0.9733, 0.971, 0.8257], ["Ca", 0.6765, 0.671, 0.8175], ["Al", 0.6315, 0.3965, 0.5491], ["O", 0.5029, 0.6193, 0.7744], ["Ca", 0.1156, 0.8255, 0.1415], ["Ca", 0.5171, 0.4298, 0.3084], ["O", 0.4236, 0.8193, 0.6248], ["Ca", 0.4192, 0.1933, 0.628], ["O", 0.1045, 0.499, 0.8277], ["O", 0.4726, 0.7784, 0.0183], ["O", 0.2276, 0.9598, 0.1551], ["Ca", 0.9322, 0.0355, 0.3175], ["O", 0.3336, 0.1651, 0.4461], ["O", 0.4934, 0.5848, 0.1779], ["O", 0.7619, 0.028, 0.9389], ["Ca", 0.9484, 0.6347, 0.2324], ["Ca", 0.8976, 0.2787, 0.6096], ["O", 0.9878, 0.1427, 0.4796], ["O", 0.6989, 0.3968, 0.2325], ["Al", 0.7464, 0.6609, 0.0449], ["O", 0.3132, 0.4596, 0.3291], ["O", 0.0463, 0.7592, 0.9858], ["O", 0.6977, 0.0701, 0.2277], ["Ca", 0.4279, 0.8156, 0.4372], ["Ca", 0.3734, 0.0816, 0.8483], ["Al", 0.4669, 0.1278, 0.3929], ["Ca", 0.6867, 0.1308, 0.6014], ["Al", 0.8013, 0.5397, 0.665], ["Ca", 0.2549, 0.0312, 0.324], ["Ca", 0.1558, 0.1952, 0.5474], ["O", 0.8394, 0.5407, 0.8031], ["O", 0.5442, 0.0855, 0.7171], ["O", 0.9494, 0.8889, 0.4266], ["Ca", 0.0785, 0.4913, 0.6319], ["Ca", 0.3297, 0.4486, 0.5135], ["O", 0.3291, 0.4732, 0.9147], ["O", 0.2078, 0.1746, 0.9393], ["Ca", 0.7161, 0.2337, 0.3277], ["O", 0.7495, 0.6756, 0.6367], ["O", 0.0367, 0.2226, 0.7271], ["Ca", 0.1286, 0.1075, 0.0975], ["Ca", 0.1299, 0.8161, 0.8218], ["Al", 0.5271, 0.7211, 0.1411], ["Ca", 0.1324, 0.0668, 0.8043], ["O", 0.5571, 0.0489, 0.4751], ["O", 0.8979, 0.4693, 0.5785], ["Ca", 0.5974, 0.4271, 0.0802], ["Ca", 0.0282, 0.2769, 0.343], ["O", 0.4704, 0.8027, 0.2496], ["O", 0.4422, 0.0461, 0.2718], ["Ca", 0.9682, 0.9805, 0.5866], ["Ca", 0.3989, 0.9365, 0.1155], ["Ca", 0.319, 0.2866, 0.2755], ["O", 0.8624, 0.5762, 0.0818], ["O", 0.1667, 0.1899, 0.2535], ["O", 0.4964, 0.0603, 0.0001], ["O", 0.6106, 0.8528, 0.8026]]}, "run_times": ["r²SCAN and HSE06 on the channel's crystal in our DFT code (4 atoms): 11 s on 16 vCPUs (Intel Xeon).", "melt and quench of the insulator on the channel with PET-MAD, 10 runs (296 atoms): 811 to 6,843 s each on 16 vCPUs (AMD EPYC, Intel Xeon).", "r²SCAN relaxation of the stack in our DFT code, 10 runs (386 atoms): 426 to 1,309 s each on 16 vCPUs (AMD EPYC, Intel Xeon).", "melt, quench and vibrations of the glass with PET-MAD, on its energy's gradient, 6 runs (113 atoms): 3,764 to 3,976 s each on 4 vCPUs (AMD EPYC).", "r²SCAN relaxation of the glass in our DFT code, 6 runs (113 atoms): 104 to 402 s each on 16 vCPUs (AMD EPYC).", "levels of the glass in our DFT code, once with HSE06 and twice with dielectric-dependent PBE0, 6 runs (113 atoms): 264 to 480 s each on 16 vCPUs (AMD EPYC, Intel Xeon)."]}